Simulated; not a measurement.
{"series": "Sharp joins with Y-terminated YSi(010)", "what_changes": "the other conductor, and with it the match of the lattices", "about": "These values are gathered from the members' own records, and the series may have further members that aren't given here. A pair of members is compared in the methods that have both. The methods disagree on it if two put it in opposite orders, each by more than any stated margin, and it's otherwise too close to tell if one is within that margin. Signs are counted likewise. A percentage is null where the mean size is within the margin. Agreement between methods doesn't show that they're right.", "quantities": [{"quantity": "the specific resistance at 300 K, in fΩ m²", "methods_and_checks": ["Landauer transmission at zero bias between perfect leads, by plane-wave DFT, with every method on one structure. The value is 1/G − (1/G₁ + 1/G₂)/2, where G₁ and G₂ are the ballistic conductances of the two leads alone. This method missed its lab check. On sharp joins of 27 pairs of elemental metals, the main method differed from the resistances measured in cold, mostly sputtered multilayers by a factor of 1.8 on average, with 16 too high, and several off by over threefold. A magnet counted by a quarter of the sum of its two spins' resistances. Without the 4 pairs that mix most in those samples the mean factor was 1.6. Where two pairs' measurements differ by over 75%, it ordered them rightly 83% of the time. Through a layer of h-BN it was many orders of magnitude under the one measurement, whose transferred sheet may not have been in clean contact. We found no usable measurement for a conducting liner, a residue or a compound's join."], "members": [{"member": "Cu(111)", "note": "6:2 cells of Cu:YSi, with their closest rows 0° apart and strains of up to 1.1%.", "r²SCAN": 3.48, "PBEsol": 3.33, "LAK": 3.47}, {"member": "Mo(110)", "note": "14:6 cells of Mo:YSi, with their closest rows 6° apart and strains of up to 1.2%. The given form has 2 atoms added to the upper YSi's perfect face. That takes diffusion, so a real interface needn't reach it. The upper YSi is Y-terminated as cut and when bare, but here its first layer is 4 Si. Other forms, in r²SCAN: 4.34 (0.03 J/m² higher).", "r²SCAN": 4.62, "PBEsol": 4.25, "LAK": 4.8}, {"member": "Ru(0001)", "note": "16:6 cells of Ru:YSi, with their closest rows 23° apart and strains of up to 1.4%. Other forms, in r²SCAN: 4.31 (0.00 J/m² higher).", "r²SCAN": 4.08, "PBEsol": 3.73, "LAK": 4.21}], "agreement": {"margin": 0.02, "all methods": {"on_each_member's_sign": {"agree": 3, "disagree": 0}, "on_each_pair's_order": {"agree": 3, "disagree": 0}}, "PBEsol against r²SCAN": {"on_each_member's_sign": {"agree": 3, "disagree": 0}, "on_each_pair's_order": {"agree": 3, "disagree": 0}, "mean_difference": -0.29, "mean_absolute_difference_as_percent_of_the_mean_size": 7.1, "mean_absolute_difference_in_changes_between_members_as_percent_of_their_mean_size": 19.3}, "LAK against r²SCAN": {"on_each_member's_sign": {"agree": 3, "disagree": 0}, "on_each_pair's_order": {"agree": 3, "disagree": 0}, "mean_difference": 0.1, "mean_absolute_difference_as_percent_of_the_mean_size": 2.6, "mean_absolute_difference_in_changes_between_members_as_percent_of_their_mean_size": 16.7}}}, {"quantity": "the work of adhesion (the least, where several interfaces were parted), in J/m²", "methods_and_checks": ["Plane-wave DFT, at 0 K, with the other methods as single points. Works of adhesion missed our lab check, on 12 similar pairs, nearly all with Cu. Clean cells at 0 K differed from the measurements, most of which were made hot, by 99% of their size on average (10 too high)."], "members": [{"member": "Cu(111)", "note": "6:2 cells of Cu:YSi, with their closest rows 0° apart and strains of up to 1.1%.", "r²SCAN": 2.01, "PBEsol": 2.14, "RPBE": 1.56}, {"member": "Mo(110)", "note": "14:6 cells of Mo:YSi, with their closest rows 6° apart and strains of up to 1.2%. The given form has 2 atoms added to the upper YSi's perfect face. That takes diffusion, so a real interface needn't reach it. The upper YSi is Y-terminated as cut and when bare, but here its first layer is 4 Si.", "r²SCAN": 2.44, "PBEsol": 2.54, "RPBE": 2.03}, {"member": "Ru(0001)", "note": "16:6 cells of Ru:YSi, with their closest rows 23° apart and strains of up to 1.4%.", "r²SCAN": 2.52, "PBEsol": 2.67, "RPBE": 2.06}], "agreement": {"margin": 0.05, "all methods": {"on_each_member's_sign": {"agree": 3, "disagree": 0}, "on_each_pair's_order": {"agree": 2, "disagree": 0, "too_close_to_tell": 1}}, "PBEsol against r²SCAN": {"on_each_member's_sign": {"agree": 3, "disagree": 0}, "on_each_pair's_order": {"agree": 3, "disagree": 0}, "mean_difference": 0.127, "mean_absolute_difference_as_percent_of_the_mean_size": 5.5, "mean_absolute_difference_in_changes_between_members_as_percent_of_their_mean_size": 9.8}, "RPBE against r²SCAN": {"on_each_member's_sign": {"agree": 3, "disagree": 0}, "on_each_pair's_order": {"agree": 2, "disagree": 0, "too_close_to_tell": 1}, "mean_difference": -0.44, "mean_absolute_difference_as_percent_of_the_mean_size": 18.9, "mean_absolute_difference_in_changes_between_members_as_percent_of_their_mean_size": 9.8}}}]}